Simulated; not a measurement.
{"formula": "Rb3UPu2Te6", "space_group": "C2/m", "property": "band gap", "method": {"name": "HSE06, without phonons or spin–orbit coupling", "program": "dft", "known_error": "We have no test on such magnets, and in our tests on four magnetic dioxides of actinides HSE06 missed the measured gap by 0.3 eV on average."}, "notes": ["The least direct gap is taken within one spin.", "HSE06 with spin–orbit coupling isn't set up here for magnets.", "Coordinates of k are in the reciprocal axes of the conventional cell.", "The remaining notes are on the crystal's structure and ground state.", "A partly filled 5f shell has several states in r²SCAN, and a calculation can end in one that is up to 0.1 eV per atom above the lowest, with another gap and another ranking of the magnetic orders.", "The ground state's moments on uranium and plutonium are the spins alone, without the orbital moments that spin–orbit coupling brings. The real moments on uranium and plutonium, and their order, may be quite different, or they may vanish.", "Spin–orbit coupling, which is left out, splits the 5f bands of uranium and plutonium, and may change the band gap markedly.", "r²SCAN+rVV10 can choose the wrong magnetic order, or give one to a crystal that really has none."], "caution": "The crystal's structure or ground state is in some doubt; see the notes after the results.", "structure": {"cell": {"a": 7.96, "b": 13.95, "c": 8.798, "beta": 107.84}, "sites": [["Rb", "2a", 0, 0, 0], ["Rb", "4g", 0, 0.3331, 0], ["U", "2d", 0, 0.5, 0.5], ["Pu", "4h", 0, 0.1667, 0.5], ["Te", "4i", 0.2339, 0, 0.7049], ["Te", "8j", 0.2347, 0.3337, 0.7048]], "relaxed_in": "r²SCAN+rVV10", "starting_structure": "a calculated one from the Alexandria database"}, "values": {"band_gap_eV": 1.21, "gap_type": "indirect", "valence_top_at": "Γ", "conduction_bottom_at": "zone-boundary point k = (0.5, 0.5, −0.5)", "least_direct_gap_eV": 1.32, "least_direct_gap_at": "zone-boundary point k = (0.5, 0.5, −0.5)", "band_gap_with_spin_orbit_eV": null}, "ground_state": {"method": "r²SCAN+rVV10", "program": "dft", "energy_above_hull_meV_per_atom": 1, "band_gap_eV": 0.13, "magnetic_order": "ferromagnetic", "kind_of_order_is_decided_in_this_method": false}, "notes_on_the_results": {"notes": ["Both edges belong to the majority spin.", "Spin–orbit coupling, which is left out, splits the 5f bands of uranium and plutonium, and may change this gap markedly.", "The remaining notes are on the crystal's structure and ground state.", "The magnetic order is undecided, since the runs disagree on how the lowest states rank.", "The magnetic order is in doubt, since the runs that ranked the orders may have filled the orbitals differently."]}, "run_times": {"this_property": ["HSE06 single point with band energies, with its SCF unconverged, 2 runs (12 atoms, 3×3×3 k-mesh, bands at 7 k-points, spin-polarised): 2.1 to 2.8 min each on 16 vCPUs.", "PBEsol+U single point, 2 runs (12 atoms, 8 k-points, spin-polarised): 36 s to 6.2 min each on 4 vCPUs (Intel Xeon).", "PBEsol+U search for the lowest filling of the orbitals (12 atoms, 8 k-points, spin-polarised, light settings): 11 min on 4 vCPUs (Intel Xeon).", "HSE06 single point with band energies (12 atoms, 3×3×3 k-mesh, bands at 7 k-points, spin-polarised): 18 min on 32 vCPUs (Intel Xeon).", "Together these used 12 vCPU-hours."]}}